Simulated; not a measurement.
{"formula": "LiBaAs", "space_group": "P-6m2", "property": "point defect", "of": {"defect": "Mg on Li's site"}, "method": {"name": "HSE06 supercell at one k-point, with the atoms held where r²SCAN+rVV10 left them after a search in PBEsol, and corrected for its size", "program": "VASP 6.6.1, with our DFT code for the band gap and the permittivities, and pydefect 0.10.1 for the correction"}, "notes": ["Charges from +1 to −1 were calculated, in a supercell of 48 atoms whose images lie 11.9 Å apart. There, at one mean-value k-point, away from Γ, VASP relaxed ten defect structures with PBEsol, and then, with r²SCAN+rVV10, the best at each charge that the defect held. A relaxation stops, often at its first step in the second functional, once it is predicted to gain under 4 meV more in the first or 8 meV in the second, and that gain is counted. One that runs out of steps may have up to 50 meV left. The size correction (after Kumagai and Oba) uses a static permittivity of 14 to 31 by axis.", "Only the nearest neighbours are listed, so longer bonds may be left out.", "The remaining notes are on the crystal's structure and ground state.", "A real form can lie above another if it is made at high pressure or temperature. DFT can also misrank two forms, as r²SCAN puts rutile above anatase, and hcp Co above bcc."], "caution": "The crystal's structure or ground state is in some doubt; see the notes after the results.", "structure": {"cell": {"a": 4.506, "c": 4.571}, "sites": [["Li", "1a", 0, 0, 0], ["Ba", "1d", "1/3", "2/3", 0.5], ["As", "1e", "2/3", "1/3", 0]], "relaxed_in": "r²SCAN+rVV10", "starting_structure": "a calculated one from the Materials Project"}, "values": {"host_band_gap_eV": 1.22, "stable_charges": [1, 0], "transition_levels": [{"charges": "+1/0", "above_valence_band_eV": 0.99, "below_conduction_band_eV": 0.23}]}, "ground_state": {"method": "r²SCAN+rVV10", "program": "our DFT code", "energy_above_hull_meV_per_atom": 44, "magnetic_order": "none"}, "notes_on_the_results": {"notes": ["VASP then ran HSE06 on two of the defect's structures and on the perfect cell, with the atoms held. Those are the states that were stable in r²SCAN or might become so, and the hybrid hasn't tested any other charge. The valence-band top is the perfect cell's highest level, moved by r²SCAN's step from its k-point to the true top, and the gap of 1.2 eV is HSE06's by our DFT code.", "As the Fermi level rises through the gap, the defect's charge goes from +1 to 0. (+1/0) lies 0.99 eV above the valence-band top and 0.23 eV below the conduction-band bottom. No negative state was found to be stable in the gap.", "Counting from the valence-band top, the study from r²SCAN+rVV10's energies, in the same gap, has (+1/0) at 0.95 eV.", "At a charge of +1, it has 3 As at 2.59 Å, where Li had 3 As at 2.60 Å. At a charge of 0, with one unpaired electron and 70% of the atoms' spin on three Ba and one Mg, it has 3 As at 2.63 Å, where Li had 3 As at 2.60 Å.", "The remaining notes are on the crystal's structure and ground state.", "The crystal lies 44 meV per atom above another structure of this formula, one built by analogy with a form of LiBaP, in space group P6_3/mmc.", "At its size, the gap in r²SCAN+rVV10 is typically 20 to 40% too narrow, by our tests, and can be under half the real one."], "on_the_method": {"known_error": "Twenty donors' levels were 0.13 eV from measured ones on average, but the eight deeper than 0.1 eV were 0.3 off and the worst 1.2."}}, "run_times": {"this_property": ["Our DFT code, r²SCAN single point, 2 runs (3 atoms): 7 s (5×5×5 k-mesh) and 7 s (8×8×8 k-mesh) on 4 vCPUs (AMD EPYC).", "Our DFT code, r²SCAN single point with band energies, 2 runs (3 atoms, 7×7×7 k-mesh): 7 s (bands at 3 k-points) and 11 s (bands at 133 k-points) on 4 vCPUs (AMD EPYC).", "Our DFT code, HSE06 single point with band energies (3 atoms, 6×6×6 k-mesh, bands at 1 k-point): 21 s on 16 vCPUs (AMD EPYC).", "Our DFT code, r²SCAN single point with band energies (3 atoms, 7×7×7 k-mesh, bands at 4 k-points): 8 s on 4 vCPUs (Intel Xeon).", "Our DFT code, r²SCAN DFPT Γ-point phonons, permittivity and Born charges with their ground state (3 atoms, 7×7×7 k-mesh, further k-points of its own for the field's response): 59 s on 4 vCPUs (Intel Xeon).", "pydefect, finite-size charge corrections, 10 runs: 2 to 3 s each on 4 vCPUs (AMD EPYC), summing to 21 s.", "Its runs, timed or not, include those on the perfect crystal, and the semilocal search for the defect's structures."]}}